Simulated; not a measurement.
{"formula": "TaAsO4", "space_group": "Pnna", "property": "orbital make-up of the electronic states", "method": {"name": "r²SCAN, with Löwdin's projections of the states", "program": "our DFT code", "known_error": "In our tests on 61 crystals, our DFT code and VASP agreed within 0.05 eV on a centre and 1 point on a share nine times in ten, but another choice of orbitals often changes a share by 10 to 60% of itself, and typically moves a centre by 0.1 eV, or by 0.3 for an early metal's d and 0.7 for a metal's p."}, "notes": ["Our DFT code projects the states on free atoms' orbitals, made orthogonal by Löwdin's method, and our own script averages over energy, so counts and shares are approximate.", "A shell's centre is the mean energy of the middle 80% of its filled states, over all its element's atoms, and its marks are the means around their 10% and 90% points. Its count includes its share of the bonds, so a formally empty shell has one too.", "What a shell has below the lowest energy that is counted, as in the 2s bands of N, O and F, is left out, so its count can be short.", "Energies are from the valence-band top, and states are counted down to −12 eV, or −17 for As 4s. A shell may have gaps between its marks, so its centre is a mean and needn't be a level. Weight in a distant band can pull a mark far out, and the centre too.", "The shares of the highest filled and the lowest empty state are means over any states that are degenerate with them. Those within 0.3 eV can differ, since a flatter band nearby can outweigh that state.", "The rest of the states lies in shells that aren't named, such as most elements' outer s, or in no orbital, as between the atoms. Most metals' empty p shells aren't projected on, so their neighbours' counts and shares take in part of that weight.", "These states are calculated without spin–orbit coupling, which would split Ta 5d.", "The remaining notes are on the crystal's structure and ground state.", "In a wide-gap oxide of Ti, V, Nb, Ta, Mo or W, the gap in r²SCAN is typically 0 to 15% below the measured edge of absorption, by our tests."], "values": {"filled_shells": {"Ta 5d": {"electrons_per_atom": 2.3, "centre_eV": -3.89, "lower_mark_eV": -6.0, "upper_mark_eV": -1.7}, "As 4s": {"electrons_per_atom": 1.5, "centre_eV": -7.33, "lower_mark_eV": -10.9, "upper_mark_eV": -0.8}, "As 4p": {"electrons_per_atom": 1.6, "centre_eV": -4.25, "lower_mark_eV": -6.5, "upper_mark_eV": -0.9}, "O 2p": {"electrons_per_atom": 4.9, "centre_eV": -3.0, "lower_mark_eV": -6.3, "upper_mark_eV": -0.9}}, "shares_within_0.3_eV_of_the_valence_band_top_percent": {"O 2p": 88, "As 4s": 5, "As 4p": 4, "Ta 5d": 2, "the rest": 1}, "shares_within_0.3_eV_of_the_conduction_band_bottom_percent": {"Ta 5d": 46, "As 4p": 40, "O 2p": 7, "the rest": 7}, "shares_of_the_highest_filled_state_percent": {"O 2p": 90, "As 4s": 5, "As 4p": 3, "Ta 5d": 2, "the rest": 1}, "shares_of_the_lowest_empty_state_percent": {"As 4p": 46, "Ta 5d": 36, "O 2p": 8, "the rest": 10}}, "structure": {"cell": {"a": 5.454, "b": 11.711, "c": 5.003}, "sites": [["Ta", "4d", 0.1267, 0.25, 0.25], ["As", "4c", 0.25, 0, 0.6511], ["O", "8e", 0.088, 0.0899, 0.4153], ["O", "8e", 0.1463, 0.6999, 0.5077]], "relaxed_in": "r²SCAN", "starting_structure": "a calculated one from the Materials Project"}, "ground_state": {"method": "r²SCAN", "program": "our DFT code", "energy_above_hull_meV_per_atom": 52, "magnetic_order": "none"}, "notes_on_the_results": {"notes": ["The remaining notes are on the crystal's structure and ground state.", "Another structure of this formula, one built by analogy with a form of BiTaO₄, in space group P-1, lies 28 meV per atom below the crystal."]}, "run_times": {"this_property": ["Our DFT code, r²SCAN single point with density of states (24 atoms, 75 k-points, 550-point k-mesh for the density of states): 35 s on 16 vCPUs (Intel Xeon)."]}}